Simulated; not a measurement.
{"formula": "Ag4Se", "space_group": "I4/m", "property": "relaxed structure and formation energy", "method": {"name": "r²SCAN", "program": "dft", "known_error": "On compounds other than oxides and halides in our tests, it missed measured formation enthalpies by 0.06 eV per atom and volumes by 1.6% on average. Its competing phases and elements may have used any of our builds. Put on one zero, their energies agreed within 0.13 meV per atom in nine of ten, but about one magnetic run in fifty ended in another state."}, "notes": ["The hull is built from a list of measured and predicted phases of these elements, in the same method. Most of those were relaxed by a learned potential and then loosely by DFT, which in a few left the potential's cell as it was.", "In our tests the cohesive energies of 22 transition metals missed by 0.4 eV per atom on average, and a compound carries its elements' errors in proportion.", "The states at the Fermi level are averaged over about 0.1 eV.", "The formation energy is relative to fcc Ag and trigonal Se.", "Our list of phases has no other structure of this formula, so none was compared."], "structure": {"cell": {"a": 6.741, "c": 4.032}, "sites": [["Ag", "8h", 0.1935, 0.4051, 0], ["Se", "2a", 0, 0, 0]], "relaxed_in": "r²SCAN", "before_relaxation": {"source": "a calculated one from the Alexandria database", "space_group": "I4/m", "cell": {"a": 6.724, "c": 4.156}, "sites": [["Ag", "8h", 0.195, 0.4018, 0], ["Se", "2a", 0, 0, 0]]}}, "values": {"formation_energy_eV_per_atom": -0.003, "energy_above_hull_meV_per_atom": 77, "cohesive_energy_eV_per_atom": 2.8, "band_gap_eV": 0.0, "states_at_fermi_level_per_eV_per_atom": 0.13, "unenhanced_sommerfeld_coefficient_mJ_per_K2_per_mol_of_atoms": 0.31, "density_g_per_cm3": 9.25, "volume_Å3_per_atom": 18.32, "magnetic_order": "none", "dimensions_of_bonding": 3, "is_polar": false, "nearest_neighbours_Å": {"Ag–Ag": 2.88, "Ag–Se": 2.96}, "neighbours": {"Ag": "9 Ag at 2.88 to 3.06 Å and 3 Se (2 at 2.96 and 1 at 3.03 Å)", "Se": "12 Ag (8 at 2.96 and 4 at 3.03 Å) [SeAg₁₂ cuboctahedron]"}, "lowest_mixture_of_other_formulas": [{"formula": "Ag2Se", "space_group": "P2_12_12_1", "share_of_atoms": 0.6, "formation_energy_eV_per_atom": -0.132, "structure_is_from": "the Materials Project"}, {"formula": "Ag", "share_of_atoms": 0.4}], "energy_above_that_mixture_meV_per_atom": 77}, "notes_on_the_results": {"notes": ["DFT reaches this structure both by itself and after a learned potential has taken the relaxation's first steps. No distortion of lower symmetry was looked for, except any that an order of spins or orbitals brings, so the crystal may be unstable against one.", "Through its 3 Se, Ag shares edges with 5 Ag, and corners with 23 Ag (Ag–Se–Ag 57 to 180°).", "No lower state came from starting with parallel spins.", "Its electrons could fill whole bands, but these overlap the next by at least 1.32 eV."]}, "run_times": {"relaxation_and_ground_state": ["The learned potential PET-MAD, first guess at the structure, which DFT may not use (5 atoms): 14 s on 4 vCPUs (Intel Xeon).", "r²SCAN single point, 6 runs (5 atoms): from 5 s (96 k-points, spin-polarised) to 24 s (1,215 k-points) on 4 vCPUs (Intel Xeon), summing to 61 s.", "r²SCAN relaxation, 2 runs (5 atoms): 6 s (160 k-points, 4 steps) and 13 s (384 k-points, 6 steps) on 4 vCPUs (Intel Xeon).", "r²SCAN single point with band energies (5 atoms, 500 k-points, bands at 366 k-points): 29 s on 4 vCPUs (Intel Xeon).", "Together these used 8.2 vCPU-minutes."]}}